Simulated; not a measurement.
{"formula": "K2W3O9(TeO3)", "space_group": "P2_1/c", "property": "band gap", "method": {"name": "HSE06, without phonons or spin–orbit coupling, but for the values that name the coupling", "program": "dft", "known_error": "In our tests on 25 oxides of early transition metals to which it gave 2 to 4 eV, HSE06 missed the measured gap, mostly an edge of absorption, by 0.4 eV on average, and was usually too wide."}, "notes": ["The change that spin–orbit coupling makes to the gap is from HSE06 made self-consistent with it.", "HSE06's band edges weren't searched for again with the coupling, so its gap with that may really be narrower."], "caution": "The crystal's structure or ground state is in some doubt; see the notes after the results.", "values": {"band_gap_eV": 3.82, "gap_type": "direct", "valence_top_at": "Γ", "conduction_bottom_at": "Γ", "least_direct_gap_eV": 3.82, "band_gap_with_spin_orbit_eV": 3.67, "least_direct_gap_with_spin_orbit_eV": 3.67}, "structure": {"cell": {"a": 7.306, "b": 11.76, "c": 14.555, "beta": 119.47}, "sites": [["K", "4e", 0.1251, 0.0627, 0.3805], ["K", "4e", 0.1674, 0.0454, 0.9181], ["W", "4e", 0.1693, 0.2489, 0.6605], ["W", "4e", 0.2998, 0.7415, 0.3183], ["W", "4e", 0.35, 0.7021, 0.0778], ["Te", "4e", 0.448, 0.5066, 0.6986], ["O", "4e", 0.0377, 0.7325, 0.9755], ["O", "4e", 0.0492, 0.6882, 0.3036], ["O", "4e", 0.1631, 0.1161, 0.7147], ["O", "4e", 0.1944, 0.0794, 0.1329], ["O", "4e", 0.2296, 0.6158, 0.7854], ["O", "4e", 0.2544, 0.6951, 0.186], ["O", "4e", 0.3068, 0.5574, 0.0522], ["O", "4e", 0.3395, 0.6202, 0.5962], ["O", "4e", 0.3786, 0.1973, 0.3142], ["O", "4e", 0.3998, 0.2231, 0.6457], ["O", "4e", 0.4071, 0.7378, 0.9702], ["O", "4e", 0.4308, 0.5771, 0.3695]], "relaxed_in": "r²SCAN", "starting_structure": "a measured one from the Crystallography Open Database"}, "ground_state": {"method": "r²SCAN", "program": "dft", "energy_above_hull_meV_per_atom": 0, "band_gap_eV": 2.93, "band_gap_with_spin_orbit_eV": 2.78, "magnetic_order": "none"}, "notes_on_the_results": {"notes": ["The remaining notes are on the crystal's structure and ground state.", "The ground state's band edges weren't searched for again with spin–orbit coupling, so its gap with that may be too wide."]}, "run_times": {"this_property": ["HSE06 single point with band energies (72 atoms, 6 k-points, bands at 7 k-points): 1.7 min on 32 vCPUs (Intel Xeon).", "HSE06 single point (72 atoms, 4 k-points): 45 s on 32 vCPUs (Intel Xeon).", "HSE06+SOC single point (72 atoms, 4 k-points): 4.9 min on 32 vCPUs (Intel Xeon).", "Together these used 3.9 vCPU-hours."]}}